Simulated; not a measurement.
{"formula": "In5As3S3", "space_group": "Pmm2", "property": "electric field gradients and quadrupole couplings", "method": {"name": "r²SCAN+rVV10", "program": "dft", "known_error": "In our tests on 74 crystals, 83 quadrupole couplings of various elements lay typically 10% from the measured ones, and within 25% four times in five, though small ones can be far off."}, "notes": ["The gradients are for atoms at rest. Vzz is the tensor's principal value of largest size. A coupling is the size of eQVzz/h, for the isotope's tabulated quadrupole moment Q (Stone, IAEA, INDC(NDS)-0833, 2021). A site's number counts its element's sites in the structure's order.", "Spin–orbit coupling is left out, which can move the gradients at and beside In. In our tests it moved some heavy elements' by next to nothing, and Bi's in Bi₂Se₃ by over half."], "caution": "Some of these results are doubtful; see the notes after them.", "values": {"sites": {"In1": {"Vzz_1e21_V_per_m2": -0.7, "asymmetry": 0.51, "isotope": "115In", "quadrupole_coupling_size_MHz": 13.0, "highest_NQR_line_MHz": 2.12}, "In2": {"Vzz_1e21_V_per_m2": -9.99, "asymmetry": 0.12, "isotope": "115In", "quadrupole_coupling_size_MHz": 186, "highest_NQR_line_MHz": 31.0}, "In3": {"Vzz_1e21_V_per_m2": 3.37, "asymmetry": 0.45, "isotope": "115In", "quadrupole_coupling_size_MHz": 63.0, "highest_NQR_line_MHz": 10.3}, "As1": {"Vzz_1e21_V_per_m2": -2.65, "asymmetry": 1.0, "isotope": "75As", "quadrupole_coupling_size_MHz": 20.0, "highest_NQR_line_MHz": 11.5}, "As2": {"Vzz_1e21_V_per_m2": -1.82, "asymmetry": 0.66, "Vzz_axis": "along a", "isotope": "75As", "quadrupole_coupling_size_MHz": 13.7, "highest_NQR_line_MHz": 7.31}, "S1": {"Vzz_1e21_V_per_m2": -15.0, "asymmetry": 0.27, "isotope": "33S", "quadrupole_coupling_size_MHz": 25.1, "highest_NQR_line_MHz": 12.7}, "S2": {"Vzz_1e21_V_per_m2": -9.29, "asymmetry": 0.19, "isotope": "33S", "quadrupole_coupling_size_MHz": 15.6, "highest_NQR_line_MHz": 7.85}}}, "structure": {"cell": {"a": 4.167, "b": 12.451, "c": 5.933}, "sites": [["In", "1a", 0, 0, 0], ["In", "2g", 0, 0.3485, 0.0274], ["In", "2h", 0.5, 0.1768, 0.5052], ["As", "1c", 0.5, 0, 0.2634], ["As", "2g", 0, 0.1779, 0.7669], ["S", "1b", 0, 0.5, 0.7775], ["S", "2h", 0.5, 0.3461, 0.2776]], "relaxed_in": "r²SCAN+rVV10", "starting_structure": "a calculated one, made by putting other elements into a structure from the Materials Project or the Crystallography Open Database and relaxing it with the learned potential PET-OMat"}, "ground_state": {"method": "r²SCAN+rVV10", "program": "dft", "energy_above_hull_meV_per_atom": 55, "magnetic_order": "none"}, "notes_on_the_results": {"notes": ["By Löwdin's projections, As1's p orbital along the axis of Vzz holds 1.27 electrons, and the two across it 1.25 each on average; As2's p orbital along the axis of Vzz holds 1.27 electrons, and the two across it 1.26 each on average. These counts move charge from anions to cations, so they compare only between sites with like neighbours, and to about 0.03 electron. In our tests an imbalance of under 0.2 electron followed the gradient poorly.", "Where the asymmetry is near 1, Vzz's sign and axis say little.", "The remaining notes are on the crystal's structure and ground state.", "At its size, the gap in r²SCAN+rVV10 is typically 20 to 40% too narrow, by our tests, and can be under half the real one."]}, "run_times": {"this_property": ["r²SCAN+rVV10 single point with electric field gradients (11 atoms, 150 k-points): 29 s on 4 vCPUs (AMD EPYC).", "r²SCAN+rVV10 single point (11 atoms, 150 k-points): 38 s on 4 vCPUs (AMD EPYC).", "Together these used 4.5 vCPU-minutes."]}}